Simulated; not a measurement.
{"formula": "Sc3CuZn3", "space_group": "Imm2", "property": "orbital make-up of the electronic states", "method": {"name": "r²SCAN, with Löwdin's projections of the states", "program": "our DFT code", "known_error": "In our tests on 61 crystals, our DFT code and VASP agreed within 0.05 eV on a centre and 1 point on a share nine times in ten, but another choice of orbitals often changes a share by 10 to 60% of itself, and typically moves a centre by 0.1 eV, or by 0.3 for an early metal's d and 0.7 for a metal's p."}, "notes": ["Our DFT code projects the states on free atoms' orbitals, made orthogonal by Löwdin's method, and our own script averages over energy, so counts and shares are approximate.", "A shell's centre is the mean energy of the middle 80% of its filled states, over all its element's atoms, and its marks are the means around their 10% and 90% points. Its count includes its share of the bonds, so a formally empty shell has one too.", "In our tests against measurement (in arXiv:1505.05245 and arXiv:2007.11150), r²SCAN put the d states of Zn and Cd 1.6 to 3.2 eV too high.", "Energies are from the Fermi level, and states are counted down to −12 eV, or −17 for Sc 3d and Zn 3d. A shell may have gaps between its marks, so its centre is a mean and needn't be a level. Weight in a distant band can pull a mark far out, and the centre too.", "Densities of states are of both spins, and are converged to about 5%, except beside narrow peaks and in dips. Those at the Fermi level are averaged over about 0.1 eV, so beside a steep edge they take in its tail.", "The rest of the states lies in shells that aren't named, such as most elements' outer s, or in no orbital, as between the atoms. Most metals' empty p shells aren't projected on, so their neighbours' counts and shares take in part of that weight.", "The d shell of Sc is wide enough to take in part of the neighbours' states, so its weight in the filled states and at the Fermi level can be too high."], "caution": "The crystal's structure or ground state is in some doubt; see the notes after the results.", "values": {"filled_shells": {"Sc 3d": {"electrons_per_atom": 2.0, "centre_eV": -1.46, "lower_mark_eV": -4.6, "upper_mark_eV": -0.2}, "Cu 3d": {"electrons_per_atom": 9.7, "centre_eV": -3.3, "lower_mark_eV": -3.8, "upper_mark_eV": -2.7}, "Zn 3d": {"electrons_per_atom": 9.9, "centre_eV": -7.25, "lower_mark_eV": -7.6, "upper_mark_eV": -6.9}}, "states_at_the_fermi_level_per_eV_per_atom": 0.69, "mean_states_per_eV_per_atom_in_ranges_from_the_fermi_level": {"−1.5 to 0 eV": 0.63, "−0.3 to 0 eV": 0.73, "0 to 0.3 eV": 0.68, "0 to 1.5 eV": 0.77}, "shares_at_the_fermi_level_percent": {"Sc 3d": 67, "Cu 3d": 2, "Zn 3d": 1, "the rest": 30}, "states_at_the_fermi_level_per_eV_per_atom_of_its_element": {"Sc 3d": 1.08, "Cu 3d": 0.094, "Zn 3d": 0.013}}, "structure": {"cell": {"a": 3.264, "b": 4.262, "c": 18.035}, "sites": [["Sc", "2a", 0, 0, 0], ["Sc", "2a", 0, 0, 0.3882], ["Sc", "2b", 0, 0.5, 0.1861], ["Cu", "2b", 0, 0.5, 0.6237], ["Zn", "2a", 0, 0, 0.5505], ["Zn", "2a", 0, 0, 0.8322], ["Zn", "2b", 0, 0.5, 0.7569]], "relaxed_in": "r²SCAN", "starting_structure": "a calculated one from the Alexandria database"}, "ground_state": {"method": "r²SCAN", "program": "our DFT code", "energy_above_hull_meV_per_atom": 59, "magnetic_order": "ferromagnetic"}, "notes_on_the_results": {"notes": ["Within 1.5 eV of the Fermi level the density of states, per eV and atom and averaged over about 0.1 eV, is highest (1.00) at +0.70 eV. Within 1.5 eV of the Fermi level it is lowest (0.35) at −1.45 eV.", "The remaining notes are on the crystal's structure and ground state.", "DFT often gives a metal weak moments that the real one lacks, so this one's may not be real."]}, "run_times": {"this_property": ["Our DFT code, r²SCAN single point with density of states (7 atoms, 11×11×11 k-mesh, 20×20×20 k-mesh for the density of states, spin-polarised): 3.4 min on 16 vCPUs (AMD EPYC)."]}}